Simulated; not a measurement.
{"formula": "AlSb", "space_group": "F-43m", "property": "a dopant's or impurity's charge states, levels and formation energy", "of": {"defect": "Mo on Al's site"}, "series": ["Guests on Al's site in AlSb (F-43m)", "Mo on Al's site in different crystals"], "results": {"r²SCAN+rVV10": {"method": {"name": "r²SCAN+rVV10 supercell at one k-point, searched from several starting structures in PBEsol, corrected for its size, and set against HSE06's band edges, with the energies of the states that are stable or nearly so from a larger supercell of 128 atoms at four k-points", "program": "VASP 6.6.1 for the supercells and the alignment of the band edges, and our DFT code for the host's permittivities, gap in HSE06 and competing phases, with our own scripts for the search, the relaxations and the size correction", "known_error": "As it's run here, against 33 measured levels of 4d and 5d metals on a site (21 in Si or Ge), this method was 0.18 eV off on average, or 14% of the gap (35% at worst), and mostly too high, where guessing mid-gap is 26% off. Any that it didn't find in the gap (5) count as at its edge. That passed our mark. The tests of the method as it's run here weren't blind: the calculation, and our rules for which values count, were refined after results on those cases had been seen, though nothing was fitted to them. Formation energies were checked only for 8 interstitial 3d metals in Si, and were 0.43 eV (16%) from measured ones on average, and mostly too low.", "formation_energies": "They are VASP's, all raised by 0.02 eV, which is our DFT code's difference from it on single points at a charge of 0, each with its own elements. That is because VASP's PAW files here are lighter."}, "values": {"host_band_gap_in_HSE06_eV": 1.76, "stable_charges": [1, 0, -2], "further_charges_may_be_stable": true, "transition_levels": [{"charges": "+1/0", "above_valence_band_eV": 0.82, "below_conduction_band_eV": 0.94}, {"charges": "0/-2", "above_valence_band_eV": 1.31, "below_conduction_band_eV": 0.45}], "formation_energy_with_fermi_level_at_valence_band_top_eV": {"+1": 2.13, "0": 2.95, "-1": 4.3, "-2": 5.57, "-3": 7.51}, "formation_energy_with_fermi_level_in_mid_gap_eV": 2.95, "growth_for_these_energies": {"favours_the_defect": "most", "chemical_potentials_from_elements_at_0_K_eV": {"Mo": -0.18, "Al": -0.48}, "in_equilibrium_with": ["elemental Sb", "solid Mo₃Al from the Materials Project"]}, "unpaired_electrons": {"+1": 2, "0": 3, "-2": 1}, "capture_of_a_carrier": {"doubt": "In r²SCAN+rVV10 a larger supercell with four k-points makes the relaxation energy 39% lower. If the defect's level is nearly degenerate, those four can hide a real Jahn–Teller distortion, and that cell's value may itself be too low. Neither cell's value is known to be right. This capture's own is the first cell's, so it and the distance, Huang–Rhys factor, barrier and emission that go with it can't be trusted. The zero-phonon line doesn't depend on it.", "charge_before": 1, "captures": "electron", "zero_phonon_line_eV": 0.94, "relaxation_energy_eV": 0.18, "mean_phonon_energy_meV": 25, "huang_rhys_factor": null, "classical_barrier_to_nonradiative_capture_eV": null, "emission_peak_if_radiative_eV": null, "emission_width_at_300_K_eV": null}}, "bader_charges": {"method": "Bader's partition of r²SCAN+rVV10's density in our DFT code, on VASP's structures and spins, in units of e. They are usually much smaller than formal charges.", "by_the_cell's_charge": {"+1": {"guest": 0.63, "atom_that_it_replaces": 1.84, "nearest_neighbours": [{"element": "Sb", "count": 4, "mean_charge": -1.39, "in_the_perfect_crystal": -1.84}]}, "0": {"guest": 0.58, "atom_that_it_replaces": 1.84, "nearest_neighbours": [{"element": "Sb", "count": 4, "mean_charge": -1.51, "in_the_perfect_crystal": -1.84}]}, "−2": {"guest": -0.07, "atom_that_it_replaces": 1.84, "nearest_neighbours": [{"element": "Al", "count": 3, "mean_charge": 1.73, "in_the_perfect_crystal": 1.84}, {"element": "Sb", "count": 6, "mean_charge": -1.64, "in_the_perfect_crystal": -1.84}]}}}, "second_code": {"method": "Our DFT code repeated the stable states in r²SCAN+rVV10 as single points on VASP's structures and spins, with its own PAW files and its own energies of the elements. It then searched each for a lower electronic state, with the spin free and the atoms held. The structures, the band edges, any change in a larger supercell and any hydrogen-like estimate are taken from the first calculation, so those aren't checked.", "levels_above_valence_band": {"(+1/0)": {"VASP_eV": 0.82, "dft_eV": 0.82, "difference_as_percent_of_the_gap": 0.1}, "(0/−2)": {"VASP_eV": 1.31, "dft_eV": 1.34, "difference_as_percent_of_the_gap": 1.5}}, "formation_energy_from_the_elements_in_mid_gap": {"VASP_eV": 3.24, "dft_eV": 3.25, "difference_as_percent": 0.5}, "search_by_charge": {"+1": "It found no state more than 0.05 eV lower.", "0": "It found no state more than 0.05 eV lower.", "−2": "It found no state more than 0.05 eV lower."}}}, "HSE06": {"method": {"name": "HSE06 supercell at one k-point, with the atoms relaxed from where r²SCAN+rVV10 left them after a search in PBEsol, and corrected for its size, with r²SCAN+rVV10's changes of energy in a larger supercell of 128 atoms at four k-points", "program": "Our DFT code, after the semilocal runs in VASP 6.6.1, with our own scripts for the search, the relaxations and the size correction", "known_error": "As it's run here, against 33 measured levels of 4d and 5d metals on a site (21 in Si or Ge), this method was 0.12 eV off on average, or 10% of the gap (32% at worst), and mostly too high, where guessing mid-gap is 26% off. Any that it didn't find in the gap (6) count as at its edge. That passed our mark. The tests of the method as it's run here weren't blind: the calculation, and our rules for which values count, were refined after results on those cases had been seen, though nothing was fitted to them."}, "values": {"host_band_gap_eV": 1.76, "stable_charges": [1, 0, -1, -2], "transition_levels": [{"charges": "+1/0", "above_valence_band_eV": 0.61, "below_conduction_band_eV": 1.15}, {"charges": "0/-1", "above_valence_band_eV": 1.1, "below_conduction_band_eV": 0.66}, {"charges": "-1/-2", "above_valence_band_eV": 1.5, "below_conduction_band_eV": 0.26}], "capture_of_a_carrier": {"charge_before": -1, "captures": "hole", "zero_phonon_line_eV": 1.1, "relaxation_energy_eV": 0.16, "mean_phonon_energy_meV": 29, "huang_rhys_factor": 5.5, "classical_barrier_to_nonradiative_capture_eV": 1.42, "emission_peak_if_radiative_eV": 0.94, "emission_width_at_300_K_eV": 0.22}}}, "DD-RSH-CAM": {"method": {"name": "DD-RSH-CAM supercell at one k-point, with the atoms relaxed from where r²SCAN+rVV10 left them after a search in PBEsol, and corrected for its size, with r²SCAN+rVV10's changes of energy in a larger supercell of 128 atoms at four k-points", "program": "Our DFT code, after the semilocal runs in VASP 6.6.1, with our own scripts for the search, the relaxations and the size correction", "known_error": "As it's run here, against 31 measured levels of 4d and 5d metals on a site (21 in Si or Ge), this method was 0.17 eV off on average, or 13% of the gap (32% at worst), and mostly too high, where guessing mid-gap is 25% off. Any that it didn't find in the gap (6) count as at its edge. That passed our mark. It gave no value for 2 more. The tests of the method as it's run here weren't blind: the calculation, and our rules for which values count, were refined after results on those cases had been seen, though nothing was fitted to them."}, "values": {"host_band_gap_eV": 1.79, "stable_charges": [1, 0, -1, -2], "transition_levels": [{"charges": "+1/0", "above_valence_band_eV": 0.58, "below_conduction_band_eV": 1.21}, {"charges": "0/-1", "above_valence_band_eV": 1.08, "below_conduction_band_eV": 0.71}, {"charges": "-1/-2", "above_valence_band_eV": 1.64, "below_conduction_band_eV": 0.15}], "capture_of_a_carrier": {"charge_before": -1, "captures": "hole", "zero_phonon_line_eV": 1.08, "relaxation_energy_eV": 0.16, "mean_phonon_energy_meV": 28, "huang_rhys_factor": 5.8, "classical_barrier_to_nonradiative_capture_eV": 1.31, "emission_peak_if_radiative_eV": 0.92, "emission_width_at_300_K_eV": 0.23}}}}, "formation_energy_from_the_elements_in_mid_gap": {"about": "The guest comes from its element at 0 K, and any atom that it replaces returns to its own, so no compound limits their chemical potentials. The Fermi level is in the middle of HSE06's gap, and each method has its own lowest charge there. The elements have r²SCAN's structures and magnetic orders in each method, but for weak moments and moves worth under 0.05 eV, and any change that r²SCAN found in a larger supercell is added in each. Unless it's noted otherwise, the r²SCAN and rev-vdW-DF2 values are VASP's, shifted by our DFT code's difference from it on single points in r²SCAN. The HSE06 value comes from the same code and supercells as its levels, with no dispersion forces. The rev-vdW-DF2 value comes from single points in VASP on r²SCAN's structures and spins, at each charge within 0.5 eV of the lowest in r²SCAN. HSE06's and rev-vdW-DF2's formation energies haven't been checked against measurements. The charge in mid-gap is 0 in r²SCAN+rVV10, 0 in HSE06, −1 in rev-vdW-DF2. HSE06's value rests on elemental Mo, and a hybrid is poorly suited to a metal with partly filled d bands.", "r²SCAN+rVV10": {"program": "VASP, shifted towards our DFT code", "charge": 0, "energy_eV": 3.25}, "HSE06": {"program": "our DFT code", "charge": 0, "energy_eV": 3.21, "by_charge_with_fermi_level_at_valence_band_top_eV": {"+1": 2.6, "0": 3.21, "−1": 4.31, "−2": 5.8}}, "rev-vdW-DF2": {"program": "VASP, shifted towards our DFT code", "charge": -1, "energy_eV": 3.57}, "agreement": {"on_the_sign": "they agree", "spread_eV": 0.36, "spread_as_percent_of_the_mean_size": 11}}, "explaining_quantities": {"about": "These are for the first supercell, and the charges that came out stable, except those whose energy is only an estimate. Each functional relaxes from the last one's structure, and stops once it's predicted to gain under 8 meV more (16 in r²SCAN, after its first step), so distances may be a few hundredths of an Å off its own minimum, or still the last one's. One k-point can split bonds that should be equal, by as much as 6% for a soft centre in a narrow gap, and so a splitting of that size doesn't show a real distortion. A guest's move off its site may be false too. Orbitals are Kohn–Sham ones at the supercell's one k-point, which misses the band edges, and count from that functional's own valence-band top with no correction for the cell's charge, so they aren't transition levels. The nearest atoms needn't all be bonded.", "host_band_edges_on_r²SCAN+rVV10's_structure_with_the_mean_potentials_aligned": {"r²SCAN+rVV10": {"valence_band_top_eV": 0.0, "conduction_band_bottom_eV": 1.42}, "HSE06": {"valence_band_top_eV": -0.26, "conduction_band_bottom_eV": 1.49}}, "host_static_permittivity_in_r²SCAN_principal_values": [11.5, 11.5, 11.5], "r²SCAN+rVV10": {"moments_and_shares": "within VASP's atomic spheres", "nearest_atoms_of_the_replaced_atom_Å": {"Sb": [2.67, 2.67, 2.67, 2.67]}, "by_charge": {"+1": {"nearest_atoms_Å": {"Sb": [2.69, 2.69, 2.7, 2.7]}, "guest_off_its_site_Å": 0.12, "largest_move_of_a_host_atom_Å": 0.09, "the_cell's_moment_μB": 2, "moment_on_the_guest_μB": 1.93, "highest_filled_orbital": {"eV": -0.23, "percent_on_the_guest": 6}, "lowest_empty_orbital": {"eV": 0.7, "percent_on_the_guest": 66}}, "0": {"nearest_atoms_Å": {"Sb": [2.7, 2.71, 2.71, 2.71]}, "guest_off_its_site_Å": 0.07, "largest_move_of_a_host_atom_Å": 0.14, "the_cell's_moment_μB": 3, "moment_on_the_guest_μB": 2.45, "highest_filled_orbital": {"eV": 0.4, "percent_on_the_guest": 62}, "lowest_empty_orbital": {"eV": 1.05, "percent_on_the_guest": 62}}, "-2": {"nearest_atoms_Å": {"Al": [2.64, 2.76, 2.76], "Sb": [2.87, 2.87, 2.87, 3.12, 3.12, 3.13]}, "guest_off_its_site_Å": 2.54, "largest_move_of_a_host_atom_Å": 0.43, "the_cell's_moment_μB": 1, "moment_on_the_guest_μB": 0.84, "highest_filled_orbital": {"eV": 0.63, "percent_on_the_guest": 65}, "lowest_empty_orbital": {"eV": 1.44, "percent_on_the_guest": 77}}}}, "HSE06": {"moments_and_shares": "Hirshfeld's and Voronoi's, in our DFT code", "nearest_atoms_of_the_replaced_atom_Å": {"Sb": [2.67, 2.67, 2.67, 2.67]}, "by_charge": {"+1": {"nearest_atoms_Å": {"Sb": [2.68, 2.68, 2.69, 2.69]}, "guest_off_its_site_Å": 0.12, "largest_move_of_a_host_atom_Å": 0.08, "the_cell's_moment_μB": 2, "moment_on_the_guest_μB": 2.02, "highest_filled_orbital": {"eV": -0.27, "percent_on_the_guest": 2}, "lowest_empty_orbital": {"eV": 0.99, "percent_on_the_guest": 40}}, "0": {"nearest_atoms_Å": {"Sb": [2.7, 2.7, 2.7, 2.71]}, "guest_off_its_site_Å": 0.08, "largest_move_of_a_host_atom_Å": 0.14, "the_cell's_moment_μB": 3, "moment_on_the_guest_μB": 2.6, "highest_filled_orbital": {"eV": 0.21, "percent_on_the_guest": 35}, "lowest_empty_orbital": {"eV": 1.36, "percent_on_the_guest": 40}}, "-1": {"nearest_atoms_Å": {"Sb": [2.71, 2.71, 2.74, 2.74]}, "guest_off_its_site_Å": 0.01, "largest_move_of_a_host_atom_Å": 0.08, "the_cell's_moment_μB": 4, "moment_on_the_guest_μB": 3.14, "highest_filled_orbital": {"eV": 0.74, "percent_on_the_guest": 38}, "lowest_empty_orbital": {"eV": 1.73, "percent_on_the_guest": 40}}, "-2": {"no_atom_moved_in_this_functional": true, "nearest_atoms_Å": {"Al": [2.64, 2.76, 2.76], "Sb": [2.87, 2.87, 2.87, 3.12, 3.12, 3.13]}, "guest_off_its_site_Å": 2.54, "largest_move_of_a_host_atom_Å": 0.43, "the_cell's_moment_μB": 1, "moment_on_the_guest_μB": 0.85, "highest_filled_orbital": {"eV": 0.56, "percent_on_the_guest": 37}, "lowest_empty_orbital": {"eV": 1.94, "percent_on_the_guest": 36}}}}, "DD-RSH-CAM": {"moments_and_shares": "Hirshfeld's and Voronoi's, in our DFT code", "nearest_atoms_of_the_replaced_atom_Å": {"Sb": [2.67, 2.67, 2.67, 2.67]}, "by_charge": {"+1": {"nearest_atoms_Å": {"Sb": [2.69, 2.68, 2.69, 2.7]}, "guest_off_its_site_Å": 0.13, "largest_move_of_a_host_atom_Å": 0.09, "the_cell's_moment_μB": 2, "moment_on_the_guest_μB": 2.21, "highest_filled_orbital": {"eV": -0.26, "percent_on_the_guest": 2}, "lowest_empty_orbital": {"eV": 1.03, "percent_on_the_guest": 39}}, "0": {"nearest_atoms_Å": {"Sb": [2.7, 2.71, 2.71, 2.72]}, "guest_off_its_site_Å": 0.08, "largest_move_of_a_host_atom_Å": 0.15, "the_cell's_moment_μB": 3, "moment_on_the_guest_μB": 2.75, "highest_filled_orbital": {"eV": 0.11, "percent_on_the_guest": 31}, "lowest_empty_orbital": {"eV": 1.41, "percent_on_the_guest": 38}}, "-1": {"nearest_atoms_Å": {"Sb": [2.72, 2.72, 2.74, 2.75]}, "guest_off_its_site_Å": 0.01, "largest_move_of_a_host_atom_Å": 0.09, "the_cell's_moment_μB": 4, "moment_on_the_guest_μB": 3.25, "highest_filled_orbital": {"eV": 0.66, "percent_on_the_guest": 34}, "lowest_empty_orbital": {"eV": 1.8, "percent_on_the_guest": 39}}, "-2": {"no_atom_moved_in_this_functional": true, "nearest_atoms_Å": {"Al": [2.64, 2.76, 2.76], "Sb": [2.87, 2.87, 2.87, 3.12, 3.12, 3.13]}, "guest_off_its_site_Å": 2.54, "largest_move_of_a_host_atom_Å": 0.43, "the_cell's_moment_μB": 1, "moment_on_the_guest_μB": 0.91, "highest_filled_orbital": {"eV": 0.53, "percent_on_the_guest": 34}, "lowest_empty_orbital": {"eV": 2.04, "percent_on_the_guest": 27}}}}}, "structure": {"host": {"relaxed_in": "r²SCAN+rVV10", "relaxed_by": "our DFT code", "cell": {"a": 6.158}, "sites": [["Al", "4a", 0, 0, 0], ["Sb", "4c", 0.25, 0.25, 0.25]], "starting_structure": "a measured one from the Crystallography Open Database"}, "defect_in_r²SCAN+rVV10": {"supercell_vectors_Å": [[9.237, 0.0, -9.237], [0.0, 9.237, -9.237], [9.237, 9.237, 0.0]], "the_16_nearest_atoms_from_the_guest_by_charge_Å": {"+1": [["Sb", -1.59, -1.47, 1.61], ["Sb", 1.61, -1.47, -1.58], ["Sb", -1.51, 1.66, -1.5], ["Sb", 1.52, 1.64, 1.51], ["Al", -0.01, -3.0, -3.11], ["Al", -3.11, -3.0, -0.02], ["Al", 0.04, -2.99, 3.13], ["Al", 3.13, -2.99, 0.05], ["Al", -3.08, 0.12, -3.08], ["Al", 3.1, 0.11, 3.09], ["Al", 3.12, 0.16, -3.1], ["Al", -3.1, 0.16, 3.13], ["Al", 0.05, 3.2, -3.07], ["Al", -3.07, 3.21, 0.05], ["Al", -0.02, 3.2, 3.09], ["Al", 3.09, 3.2, -0.03]], "0": [["Sb", -1.63, 1.4, -1.63], ["Sb", 1.53, -1.61, -1.56], ["Sb", 1.62, 1.43, 1.63], ["Sb", -1.56, -1.61, 1.53], ["Al", -3.09, 2.98, -0.01], ["Al", -0.02, 2.98, -3.09], ["Al", 3.08, 2.99, 0.01], ["Al", 0.02, 2.99, 3.09], ["Al", 3.08, -0.04, -3.09], ["Al", -3.09, -0.04, 3.08], ["Al", 3.08, -3.14, 0.0], ["Al", 0.0, -3.14, 3.09], ["Al", -3.1, -3.15, -0.02], ["Al", -0.02, -3.15, -3.1], ["Al", 3.13, -0.1, 3.13], ["Al", -3.15, -0.11, -3.15]], "-2": [["Al", -1.48, 1.6, -1.49], ["Al", 1.57, -1.61, -1.6], ["Al", -1.61, -1.61, 1.56], ["Sb", 0.01, 0.03, 2.87], ["Sb", 2.87, 0.04, 0.02], ["Sb", 0.21, 2.86, 0.21], ["Sb", -3.12, -0.04, -0.04], ["Sb", -0.03, -0.05, -3.12], ["Sb", -0.05, -3.13, -0.05], ["Sb", 2.77, 2.78, 2.76], ["Al", 1.42, 4.47, -1.55], ["Al", -1.55, 4.47, 1.42], ["Al", 1.41, -1.58, 4.49], ["Al", 4.49, -1.58, 1.4], ["Al", -1.59, 1.43, 4.48], ["Al", 4.48, 1.43, -1.59]]}}}, "notes": {"on all the methods": ["Charges from +3 to −3 were calculated, in a supercell of 54 atoms whose images lie 13.1 Å apart. There, at one mean-value k-point, away from Γ, VASP relaxed 65 defect structures with PBEsol, and then, with r²SCAN+rVV10, the best at each charge that the defect held. A relaxation stops, often at its first step in the second functional, once it is predicted to gain under 4 meV more in the first or 8 meV in the second (16 after its first step), and that gain is counted. One that runs out of steps may have up to 50 meV left. The size correction (after Kumagai and Oba) uses a static permittivity of 11.5. Of the structures in PBEsol, 24 began from random distortions, at charges of +1, 0, −1 and −2. Where PBEsol left other forms near the best there, the lowest few were relaxed in r²SCAN+rVV10 too. Last, four in PBEsol began from the best structure of a nearby charge. That stage, with its finds carried to nearby charges, lowered the first supercell's own state by 0.16 eV at −1, 0.67 eV at −2 and 1.12 eV at −3.", "At a charge of −2 it has moved so far that it is really an interstitial beside a vacancy.", "Only the nearest neighbours are listed, so longer bonds may be left out.", "Every value leaves out spin–orbit coupling, which in r²SCAN+rVV10 narrows the host's gap by 0.21 eV (14%).", "The host was relaxed with its symmetry kept. On a coarser k-mesh that both codes took, VASP's gap with the supercell's PAW files differs from our DFT code's in HSE06 by +0.052 eV (+3.0%), and in DD-RSH-CAM by +0.204 eV (+11.4%). The conduction-band bottom is set by our DFT code's gap, so depths below it from VASP's cells would change by as much against VASP's own.", "DD-RSH-CAM's share of exact exchange comes from the electronic permittivity in r²SCAN, and wasn't made self-consistent. Fitted to the screening in the random-phase approximation on r²SCAN's bands, its inverse range is 1.14 Å⁻¹.", "The search can still miss a lower structure. In 91 settled defects of a random sample, twelve further random starting structures at each charge that they held lowered the least energy at some Fermi level by over 0.1 eV in 11, in r²SCAN's first supercell. The median of those falls was 0.4 eV (17% of the gap), and the largest 1.9 eV. Counting unstable charges too, 27 of 424 states fell by over 0.1 eV. This record's values include no such further random structures.", "At a charge of −1, the stage with random starts replaced the search's earlier state, for a gain of under 0.5 eV. That earlier state didn't go on to any larger supercell or hybrid, where it could be the lower. ", "To scale any error here, 0.1 eV is 5.7% of this crystal's gap in HSE06. The tests and other runs of ours that the methods' notes cite mostly used earlier builds of the programs."], "on r²SCAN+rVV10": ["At a charge of −1, HSE06's search found another spin lower, by up to 0.36 eV. That may not have been run or counted in r²SCAN, so its energy there may be too high, and a level wrong or missing.", "Aligned by the mean electrostatic potential, HSE06's valence-band top lies 0.26 eV below r²SCAN+rVV10's, and its conduction-band bottom 0.07 eV above r²SCAN+rVV10's, whose gap is 1.42 eV with the supercell's settings. Unless it is said below, a deep level stays put while those edges move, so its depth changes by that edge's shift.", "With r²SCAN+rVV10, VASP also relaxed the states that are stable or nearly so in a larger supercell, of 128 atoms whose images lie 17.4 Å apart, and corrected them likewise. That changed their energies by +0.03 eV at +1, +0.17 eV at 0, +0.10 eV at −1, −0.03 eV at −2 and −0.14 eV at −3. In that cell they and the perfect crystal were last relaxed with four k-points in place of one, which by itself changed their energies by up to 0.10 eV. The results include those changes, while the structures and the relaxation that follows a capture are the first cell's. Any other charge takes the change of the nearest one that was repeated. Counting from the valence-band top, the first cell alone gave (+1/0) at 0.68 eV; (0/−2) at 1.41 eV. A still larger cell might move (+1/0) and the formation energy by up to as much again, either way.", "The level (0/−2) takes more than one electron at once, but there the charge −1 lies 0.04 eV higher, so near that a negative U isn't shown.", "At a charge of +1, with two unpaired electrons and 85% of the atoms' spin on one Mo, it has 4 Sb at 2.70 Å, where Al had 4 Sb at 2.67 Å. At a charge of 0, with three unpaired electrons and 87% of the atoms' spin on one Mo, it has 4 Sb at 2.71 Å, where Al had 4 Sb at 2.67 Å. At a charge of −2, with one unpaired electron and 92% of the atoms' spin on one Mo, it has 3 Al at 2.64 to 2.76 Å and 6 Sb at 2.87 to 3.13 Å, where Al had 4 Sb at 2.67 Å (of which 1 Sb is now 4.80 Å away), and lies 2.5 Å off the site.", "At a charge of +1 the defect can capture an electron from the conduction-band bottom, which frees 0.94 eV. The atoms then move, by 3.7 amu^½ Å in mass-weighted distance, and give 0.18 eV to phonons. By the forces that set off that motion, the phonons' mean energy is 25 meV. Any error in HSE06's gap passes into these energies. This isn't the light of a transition within Mo's own d or f shells, which wasn't calculated. In our tests of an earlier version of this method in GaN, emission peaks were 0.15 to 0.9 eV too low, or 4 to 26% of its gap. In r²SCAN+rVV10 a larger supercell with four k-points makes the relaxation energy 39% lower. If the defect's level is nearly degenerate, those four can hide a real Jahn–Teller distortion, and that cell's value may itself be too low. Neither cell's value is known to be right. This capture's own is the first cell's, so it and the distance, Huang–Rhys factor, barrier and emission that go with it can't be trusted. The zero-phonon line doesn't depend on it.", "Where Mo has a partly filled d or f shell, its levels are less sure, since r²SCAN misplaces such a shell.", "With the Fermi level at the valence-band top, the formation energy is 3.55 eV at a charge of +3. By these runs that charge is never stable, and in a larger cell the defect may not keep it.", "The chemical potentials rest on energies at 0 K in r²SCAN+rVV10, by our DFT code, of the elements, the host and any competing phases, each relaxed within its symmetry and searched for lower magnetic states in small cells. Those phases were picked from lists of known and predicted crystals by earlier calculations and learned potentials' estimates, so one may have been missed. Unmeasured cells that seem to be only the host with a little of the guest weren't counted."], "on HSE06": ["Our DFT code then relaxed the perfect cell and nine of the defect's structures in HSE06, on the same lattice but without dispersion forces. The perfect cell's atoms hardly moved. The valence-band top is the perfect cell's highest level, moved by HSE06's step from its k-point to the true top, and the gap of 1.8 eV is HSE06's by our DFT code.", "At each structure's end our DFT code searched for a lower electronic state, with the net spin free. The atoms were held in that search, so it can miss a state that is lower only once they have moved. At a charge of +3 it found a state 0.22 eV lower, with a net moment of 2.0 μB, which isn't counted, since a carrier is in a band or a wide orbital there, which gains too much by exchange with itself in so small a cell. At a charge of −1 the state that counts is that search's, with four unpaired electrons, and lies 0.36 eV below the state with no net spin from which the search began, which is part of its gain on relaxing.", "With r²SCAN+rVV10, VASP also relaxed the states that are stable or nearly so in a larger supercell, of 128 atoms whose images lie 17.4 Å apart, and corrected them likewise. That changed their energies by +0.03 eV at +1, +0.17 eV at 0, +0.10 eV at −1, −0.03 eV at −2 and −0.14 eV at −3. In that cell they and the perfect crystal were last relaxed with four k-points in place of one, which by itself changed their energies by up to 0.10 eV. HSE06 wasn't run in that cell, and its energies at those charges are given the same changes. A still larger cell might move a level by up to as much again, either way. Any other charge takes the change of the nearest one that was repeated.", "As the Fermi level rises through the gap, the defect's charge goes from +1 to 0, then −1, then −2. (+1/0) lies 0.61 eV above the valence-band top and 1.15 eV below the conduction-band bottom. (0/−1) lies 1.10 eV above the valence-band top and 0.66 eV below the conduction-band bottom. (−1/−2) lies 1.50 eV above the valence-band top and 0.26 eV below the conduction-band bottom.", "Counting from the valence-band top, the study from r²SCAN+rVV10's energies, in the same gap, has (+1/0) at 0.82 eV; (0/−2) at 1.31 eV.", "At a charge of +1, with two unpaired electrons and 89% of the atoms' spin on one Mo, it has 4 Sb at 2.68 Å, where Al had 4 Sb at 2.67 Å. At a charge of 0, with three unpaired electrons and 85% of the atoms' spin on one Mo, it has 4 Sb at 2.70 Å, where Al had 4 Sb at 2.67 Å. At a charge of −1, with four unpaired electrons and 78% of the atoms' spin on one Mo, it has 4 Sb at 2.71 to 2.74 Å, where Al had 4 Sb at 2.67 Å. At a charge of −2, with one unpaired electron and 82% of the atoms' spin on one Mo, it has 3 Al at 2.64 to 2.76 Å and 6 Sb at 2.87 to 3.13 Å, where Al had 4 Sb at 2.67 Å (of which 1 Sb is now 4.80 Å away), and lies 2.5 Å off the site.", "The defect's own relaxation in HSE06 gained 0.02 eV at +3, 0.00 eV at +1, 0.00 eV at 0, 0.36 eV at −1, 0.00 eV at −2 and 0.00 eV at −3.", "At a charge of −1 the defect can capture a hole from the valence-band top, which frees 1.10 eV. The atoms then move, by 3.2 amu^½ Å in mass-weighted distance, and give 0.16 eV to phonons, so the emission peaks at 0.94 eV. By the forces that set off that motion, the phonons' mean energy is 29 meV, and so the Huang–Rhys factor is 5.5. That makes the band 0.16 eV wide at half its height in the cold, and 0.22 eV at 300 K. The two states' parabolas cross 1.4 eV up, which is the classical barrier to capture without light. Any error in HSE06's gap passes into these energies. Stiff modes rule the phonons' mean energy, so the Huang–Rhys factor is a lower bound. This isn't the light of a transition within Mo's own d or f shells, which wasn't calculated. This hybrid's light, as it's calculated here, wasn't checked against measurement. This capture's relaxation rests on one k-point in the first supercell, and has no usable check on more. ", "Where Mo has a partly filled d or f shell, its levels are less sure, since its starting structures and spins come from semilocal functionals, and a hybrid too can misplace such a shell. That near the conduction-band bottom, and at so high a charge, (−1/−2) may not lie in the gap at all, given the error of the correction for the cell's size."], "on DD-RSH-CAM": ["Our DFT code then relaxed the perfect cell and nine of the defect's structures in DD-RSH-CAM, on the same lattice but without dispersion forces. The perfect cell's atoms hardly moved. The valence-band top is the perfect cell's highest level, moved by DD-RSH-CAM's step from its k-point to the true top, and the gap of 1.8 eV is DD-RSH-CAM's by our DFT code. DD-RSH-CAM's share of exact exchange falls from 100% at short range to 10% at long range, which is the inverse of the crystal's electronic permittivity, and is half way between at 0.4 Å.", "At each structure's end our DFT code searched for a lower electronic state, with the net spin free. The atoms were held in that search, so it can miss a state that is lower only once they have moved. At a charge of +3 it found a state 0.48 eV lower, with a net moment of 2.0 μB, which isn't counted, since a carrier is in a band or a wide orbital there, which gains too much by exchange with itself in so small a cell. At a charge of −1 the state that counts is that search's, with four unpaired electrons, and lies 0.55 eV below the state with no net spin from which the search began, which is part of its gain on relaxing.", "With r²SCAN+rVV10, VASP also relaxed the states that are stable or nearly so in a larger supercell, of 128 atoms whose images lie 17.4 Å apart, and corrected them likewise. That changed their energies by +0.03 eV at +1, +0.17 eV at 0, +0.10 eV at −1, −0.03 eV at −2 and −0.14 eV at −3. In that cell they and the perfect crystal were last relaxed with four k-points in place of one, which by itself changed their energies by up to 0.10 eV. DD-RSH-CAM wasn't run in that cell, and its energies at those charges are given the same changes. A still larger cell might move a level by up to as much again, either way. Any other charge takes the change of the nearest one that was repeated.", "As the Fermi level rises through the gap, the defect's charge goes from +1 to 0, then −1, then −2. (+1/0) lies 0.58 eV above the valence-band top and 1.21 eV below the conduction-band bottom. (0/−1) lies 1.08 eV above the valence-band top and 0.71 eV below the conduction-band bottom. (−1/−2) lies 1.64 eV above the valence-band top and 0.15 eV below the conduction-band bottom.", "Counting from the valence-band top, the study from r²SCAN+rVV10's energies, in HSE06's gap of 1.8 eV, has (+1/0) at 0.82 eV; (0/−2) at 1.31 eV. That puts (+1/0) 0.94 eV and (0/−2) 0.45 eV below HSE06's conduction-band bottom.", "At a charge of +1, with two unpaired electrons and 86% of the atoms' spin on one Mo, it has 4 Sb at 2.69 Å, where Al had 4 Sb at 2.67 Å. At a charge of 0, with three unpaired electrons and 88% of the atoms' spin on one Mo, it has 4 Sb at 2.71 Å, where Al had 4 Sb at 2.67 Å. At a charge of −1, with four unpaired electrons and 80% of the atoms' spin on one Mo, it has 4 Sb at 2.72 to 2.75 Å, where Al had 4 Sb at 2.67 Å. At a charge of −2, with one unpaired electron and 84% of the atoms' spin on one Mo, it has 3 Al at 2.64 to 2.76 Å and 6 Sb at 2.87 to 3.13 Å, where Al had 4 Sb at 2.67 Å (of which 1 Sb is now 4.80 Å away), and lies 2.5 Å off the site.", "The defect's own relaxation in DD-RSH-CAM gained 0.02 eV at +3, 0.00 eV at +1, 0.00 eV at 0, 0.56 eV at −1, 0.00 eV at −2 and 0.01 eV at −3.", "At a charge of −1 the defect can capture a hole from the valence-band top, which frees 1.08 eV. The atoms then move, by 3.3 amu^½ Å in mass-weighted distance, and give 0.16 eV to phonons, so the emission peaks at 0.92 eV. By the forces that set off that motion, the phonons' mean energy is 28 meV, and so the Huang–Rhys factor is 5.8. That makes the band 0.16 eV wide at half its height in the cold, and 0.23 eV at 300 K. The two states' parabolas cross 1.3 eV up, which is the classical barrier to capture without light. Any error in DD-RSH-CAM's gap passes into these energies. Stiff modes rule the phonons' mean energy, so the Huang–Rhys factor is a lower bound. This isn't the light of a transition within Mo's own d or f shells, which wasn't calculated. This hybrid's light, as it's calculated here, wasn't checked against measurement. This capture's relaxation rests on one k-point in the first supercell, and has no usable check on more. ", "Where Mo has a partly filled d or f shell, its levels are less sure, since its starting structures and spins come from semilocal functionals, and a hybrid too can misplace such a shell. That near the conduction-band bottom, and at so high a charge, (−1/−2) may not lie in the gap at all, given the error of the correction for the cell's size."]}, "run_times": ["HSE06 single point, with a search for lower states, in our DFT code (54 atoms): 125 s on 8 vCPUs (AMD EPYC).", "HSE06 relaxation, with a search for lower states, in our DFT code, 2 runs (54 atoms): 87 to 1,029 s each on 8 vCPUs (AMD EPYC, Intel Xeon).", "HSE06 band edges of the host in our DFT code (2 atoms): 5 s on 16 vCPUs (AMD EPYC).", "HSE06 relaxation, with a search for lower states, in our DFT code, 9 runs (54 atoms): 15 to 30 s each on one H200.", "DD-RSH-CAM single point, with a search for lower states, in our DFT code (54 atoms): 146 s on 8 vCPUs (AMD EPYC).", "DD-RSH-CAM relaxation, with a search for lower states, in our DFT code, 2 runs (54 atoms): 109 to 819 s each on 8 vCPUs (AMD EPYC).", "DD-RSH-CAM band edges of the host in our DFT code (2 atoms): 6 s on 16 vCPUs (AMD EPYC).", "DD-RSH-CAM relaxation, with a search for lower states, in our DFT code, 9 runs (54 atoms): 23 to 36 s each on one H200.", "HSE06 single point, with a search for lower states, in our DFT code (54 atoms): 16 s on one H200.", "DD-RSH-CAM single point, with a search for lower states, in our DFT code (54 atoms): 21 s on one H200.", "HSE06 single point of a reference in our DFT code, 2 runs (1 atoms): 11 s each on 8 vCPUs (AMD EPYC).", "r²SCAN+rVV10 single point, with a search for lower states, in our DFT code, 4 runs (54 atoms): 38 to 89 s each on 8 vCPUs (AMD EPYC).", "r²SCAN+rVV10 single point of a reference in our DFT code, 2 runs (1 atoms): 2 to 4 s each on 8 vCPUs (AMD EPYC)."]}